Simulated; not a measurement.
{"formula": "CuInTe2", "space_group": "I-42d", "property": "relaxed structure and ground state", "method": {"name": "PBE", "program": "dft", "in_general": "The crystal is relaxed with density functional theory in a plane-wave PAW code, using PBE, a GGA functional, with spin. DFT starts from a learned potential's guess (PET-MAD or PET-OMat) where that lies near the starting structure, and from the starting structure too where the guess goes far. A few collinear magnetic orders are tried wherever a moment survives, and the relaxation keeps the starting symmetry unless such an order lowers it. All this is at 0 K, for perfectly ordered crystals, without zero-point energy, spin–orbit coupling, a Hubbard U or long-range dispersion forces."}, "structure": {"cell": {"a": 6.294, "c": 12.632}, "sites": [["Cu", "4a", 0, 0, 0], ["In", "4b", 0, 0, 0.5], ["Te", "8d", 0.2147, 0.25, 0.125]], "relaxed_in": "PBE", "starting_structure": "a measured one from the Crystallography Open Database", "before_relaxation": {"space_group": "I-42d", "cell": {"a": 6.167, "c": 12.34}, "sites": [["Cu", "4a", 0, 0, 0], ["In", "4b", 0, 0, 0.5], ["Te", "8d", 0.225, 0.25, 0.125]]}}, "values": {"volume_Å3_per_atom": 31.28, "density_g_per_cm3": 5.75, "formation_energy_eV_per_atom": -0.272, "band_gap_eV": 0.0, "magnetic_order": "none"}, "measured": ["Measured at an unlisted temperature: a = 6.167 Å and c = 12.340 Å (Hahn et al., Zeitschrift für anorganische und allgemeine Chemie 271, 153, 1953; COD 1542207). The relaxed volume is 6.6% larger. In the measured cell, the relaxed fractional coordinates put every atom within 0.07 Å of its measured place."], "notes_on_the_results": {"notes": ["Relaxed CuInTe₂: space group I-42d, 8 atoms in the primitive cell, 31.28 Å³ per atom, 5.75 g/cm³", "Neighbours: Cu has 4 Te at 2.61 Å [CuTe₄ tetrahedron, angles 105 to 112°]. In has 4 Te at 2.86 Å [InTe₄ tetrahedron]. Te has 2 Cu at 2.61 Å and 2 In at 2.86 Å.", "Formation energy: −0.272 eV per atom, from fcc Cu (space group Fm-3m), tetragonal In (space group I4/mmm) and trigonal Te (space group P3_121).", "Magnetism: no moments. No lower state came from starting with parallel spins.", "Band gap (PBE): none, or under 0.05 eV, as the valence and conduction bands touch or nearly do. The density of states at the Fermi level, averaged over about 0.1 eV, is under 0.02 per eV per atom."]}, "run_times": {"this_calculation": ["PBE single point, 5 runs (8 atoms): from 5 s (147 k-points, light settings) to 25 s (147 k-points, spin-polarised, light settings) on 4 vCPUs (Intel Xeon), summing to 73 s.", "PBE relaxation (8 atoms, 147 k-points, 5 steps): 76 s on 4 vCPUs (Intel Xeon).", "PBE single point with band energies, 2 runs (8 atoms, 200 k-points): 11 s (bands at 3 k-points) and 33 s (bands at 99 k-points) on 4 vCPUs (Intel Xeon).", "PBE single point with band energies (8 atoms, 200 k-points, bands at 278 k-points): 23 s on 16 vCPUs (Intel Xeon).", "Together these used 19 vCPU-minutes."]}}